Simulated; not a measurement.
{"formula": "LaIr5", "space_group": "P6/mmm", "property": "surface energy and work function", "of": {"face": "(1 1 -2 0)", "termination": "half a plane of Ir, with LaIr3 at 1.34 Å beneath it as cut"}, "method": {"name": "r²SCAN on a slab", "program": "dft", "known_error": "In our r²SCAN tests, work functions were 0.2 eV too low on average and up to 0.7 (37 faces of 16 crystals), and five elements' mean surface energies within 21% of measurement; compounds' are untested."}, "notes": ["The surface stress is rough: in our test on one face of a metal, it went from 0.8 to 1.9 N/m with the mesh and the thickness.", "The cut leaves half of one plane on each side, and a face that ends in a whole plane can have very different values.", "The cut breaks 30.1 La–Ir (3.09 to 3.43 Å) and 25.1 Ir–Ir (2.65 to 3.09 Å) bonds per nm², for the two new faces together.", "The slab is bare and stoichiometric. A learned potential (PET-OMat) chose its cut and starting positions, from which r²SCAN relaxed it, with its middle held. A reconstruction may have been missed, and no other thickness was tried.", "The values leave out spin–orbit coupling.", "The remaining notes are on the crystal's structure and ground state.", "A real form can lie above another if it is made at high pressure or temperature. DFT can also misrank two forms, as r²SCAN puts rutile above anatase, and hcp Co above bcc."], "caution": "Some of these results are doubtful; see the notes after them.", "values": {"surface_energy_J_per_m2": null, "work_function_eV": 4.19, "tensile_surface_stress_averaged_over_directions_N_per_m": 1.5, "outer_atoms_move_out_from_slab_middle_A": {"Ir": -0.2}}, "structure": {"cell": {"a": 5.353, "c": 4.303}, "sites": [["La", "1a", 0, 0, 0], ["Ir", "2c", "1/3", "2/3", 0], ["Ir", "3g", 0.5, 0, 0.5]], "relaxed_in": "r²SCAN", "starting_structure": "a measured one from the Crystallography Open Database", "slab": {"atoms": 60, "thickness_A": 13.4, "surface_cell": {"a": 8.61, "b": 9.27, "gamma": 90.0}}}, "ground_state": {"method": "r²SCAN", "program": "dft", "energy_above_hull_meV_per_atom": 81, "magnetic_order": "none"}, "notes_on_the_results": {"notes": ["Relaxed in a learned potential, the crystal would itself distort in this face's cell. That may have lowered the surface energy by up to 0.23 J/m², so it isn't given as a value. The slab's free planes may have distorted too, so its other values are less sure.", "Another cut of this face gives 2.05 J/m², as the mean of its two sides.", "The remaining notes are on the crystal's structure and ground state.", "Another structure of this formula, one built by analogy with a form of LaCo₅, in space group Imma, lies 79 meV per atom below the crystal."]}, "run_times": {"this_property": ["The learned potential PET-OMat, first guess at the structure, which DFT may not use (6 atoms): 7 s on 4 vCPUs (AMD EPYC).", "The learned potential PET-OMat, screening and relaxations of candidate slabs, 3 runs (at most 112 atoms): from 60 s (1 face) to 5.5 min (12 faces) on 16 vCPUs, summing to 7.8 min.", "r²SCAN relaxation in a fixed cell, 5 runs (cell with vacuum): from 20 s (24 atoms, 49 k-points, 4 steps) to 2.1 min (48 atoms, 28 k-points, 7 steps) on 16 vCPUs (AMD EPYC), summing to 5.7 min.", "r²SCAN single point, 7 runs: from 18 s (12 atoms, 1,056 k-points) to 2.0 min (48 atoms, 66 k-points, cell with vacuum) on 16 vCPUs (AMD EPYC), summing to 6.0 min.", "r²SCAN single point, 3 runs (6 atoms): from 14 s (1,936 k-points) to 54 s (2,002 k-points) on 4 vCPUs (AMD EPYC), summing to 1.8 min.", "Together these used 5.3 vCPU-hours.", "These runs were for 5 cuts of its faces together."]}}